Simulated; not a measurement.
{"formula": "Ba2Ca3Mg2", "space_group": "Cmmm", "property": "electric field gradients and quadrupole couplings", "method": {"name": "r²SCAN", "program": "dft", "known_error": "In our tests on 74 crystals, none a known magnet or with a U, 83 quadrupole couplings lay typically 10% from the measured ones, but small ones can be far off, and in four salts with nearly degenerate d orbitals Fe's Mössbauer splittings were mostly 1.6 to 3 times too large."}, "notes": ["The gradients are for atoms at rest. Vzz is the tensor's principal value of largest size. A coupling is the size of eQVzz/h, for the isotope's tabulated quadrupole moment Q (Stone, IAEA, INDC(NDS)-0833, 2021). A site's number counts its element's sites in the structure's order.", "The gradients are those of the magnetic state, whose order, uneven filling of the orbitals or slight distortion can give a site a gradient or an asymmetry that the structure's symmetry forbids. Where it makes a site's atoms differ, the largest is given. An NQR line leaves out the hyperfine field of that order, which would split it."], "caution": "Some of these results are doubtful; see the notes after them.", "structure": {"cell": {"a": 4.269, "b": 34.358, "c": 4.09}, "sites": [["Ba", "4i", 0, 0.1922, 0], ["Ca", "2c", 0.5, 0, 0.5], ["Ca", "4i", 0, 0.0729, 0], ["Mg", "4j", 0, 0.3774, 0.5]], "relaxed_in": "r²SCAN", "starting_structure": "a calculated one from the Alexandria database"}, "values": {"sites": {"Ba": {"Vzz_1e21_V_per_m2": 3.1, "asymmetry": 0.65, "isotope": "137Ba", "quadrupole_coupling_size_MHz": 17.7, "highest_NQR_line_MHz": 9.45}, "Ca1": {"Vzz_1e21_V_per_m2": -0.71, "asymmetry": 0.5, "isotope": "43Ca", "quadrupole_coupling_size_MHz": 0.698, "highest_NQR_line_MHz": 0.146}, "Ca2": {"Vzz_1e21_V_per_m2": 0.79, "asymmetry": 0.15, "isotope": "43Ca", "quadrupole_coupling_size_MHz": 0.781, "highest_NQR_line_MHz": 0.167}, "Mg": {"Vzz_1e21_V_per_m2": 0.1, "asymmetry": 0.42, "Vzz_axis": "along c", "isotope": "25Mg", "quadrupole_coupling_size_MHz": 0.495, "highest_NQR_line_MHz": 0.144}}}, "ground_state": {"method": "r²SCAN", "program": "dft", "energy_above_hull_meV_per_atom": null, "magnetic_order": "antiferromagnetic"}, "notes_on_the_results": {"notes": ["At Mg, a coarser mesh of k-points changes the gradient by 13%.", "At Ba, Ca1 and Ca2, a coarser mesh of k-points may change the gradient by up to a quarter, or by 0.04 × 10²¹ V/m² where it is small.", "The remaining notes are on the crystal's structure and ground state.", "Each spin is spread over several atoms or lies between them. The spin density's absolute value adds up to 1.24 μB per formula unit, and the moments within atomic spheres, without their signs, to 0.20. The state that counts as parallel spins has a net moment of 0.35 μB per formula unit, though part of that state's own spin density is opposed, so that its absolute value adds up to 1.05. DFT often gives a metal weak moments that the real one lacks, so this one's may not be real."]}, "run_times": {"this_property": ["r²SCAN single point with electric field gradients, 4 runs (14 atoms, spin-polarised): from 64 s (144 k-points) to 12 min (338 k-points) on 16 vCPUs (Intel Xeon), summing to 28 min."]}}